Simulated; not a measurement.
{"formula": "La2O3", "space_group": "P-3m1", "property": "point defect", "of": {"defect": "O vacancy", "site": ["O", "2d", "1/3", "2/3", 0.6461]}, "method": {"name": "HSE06 supercell at one k-point, with the atoms relaxed from where r²SCAN left them after a search in PBEsol, and corrected for its size, with r²SCAN's changes of energy in a larger supercell of 120 atoms", "program": "VASP 6.6.1, with our DFT code for the band gap and the permittivities, and pydefect 0.10.1 for the correction", "known_error": "Seven anion vacancies' levels were 0.5 eV from measured ones on average; those tests had no larger supercell and no relaxation in the hybrid."}, "notes": ["An element's sites are numbered in the order in which the structure lists them.", "The remaining notes are on the crystal's structure and ground state.", "The gap in r²SCAN is typically 20 to 30% too narrow, by our tests."], "caution": "Some of these results are doubtful; see the notes after them.", "structure": {"cell": {"a": 3.935, "c": 6.126}, "sites": [["La", "2d", "1/3", "2/3", 0.2461], ["O", "1a", 0, 0, 0], ["O", "2d", "1/3", "2/3", 0.6461]], "relaxed_in": "r²SCAN", "starting_structure": "a calculated one from the Materials Project"}, "values": {"host_band_gap_eV": 5.28, "stable_charges": [2, 1, 0], "further_charges_may_be_stable": true, "transition_levels": [{"charges": "+2/+1", "above_valence_band_eV": 3.84, "below_conduction_band_eV": 1.44}, {"charges": "+1/0", "above_valence_band_eV": 4.45, "below_conduction_band_eV": 0.82}], "capture_of_a_carrier": {"charge_before": 1, "captures": "hole", "zero_phonon_line_eV": 3.84, "relaxation_energy_eV": 1.14, "mean_phonon_energy_meV": 38, "huang_rhys_factor": 29.7, "classical_barrier_to_nonradiative_capture_eV": 1.6, "emission_peak_if_radiative_eV": 2.7, "emission_width_at_300_K_eV": 0.62}}, "ground_state": {"method": "r²SCAN", "program": "our DFT code", "energy_above_hull_meV_per_atom": 0, "magnetic_order": "none"}, "notes_on_the_results": {"notes": ["Charges from +2 to 0 were calculated, in a supercell of 60 atoms whose images lie 10.0 Å apart. There, at one mean-value k-point, away from Γ, VASP relaxed eleven defect structures with PBEsol, and then, with r²SCAN, the best at each charge that the defect held. A relaxation stops, often at its first step in the second functional, once it is predicted to gain under 4 meV more in the first or 8 meV in the second, and that gain is counted. One that runs out of steps may have up to 50 meV left. The size correction (after Kumagai and Oba) uses a static permittivity of 26 to 27 by axis. Each of two sites of O had its own search through the charges. The numbers here are for the site O2, on which the defect costs least in r²SCAN, to within 0.1 eV, in mid-gap.", "VASP then relaxed the perfect cell and three of the defect's structures in HSE06, on the same lattice. The perfect cell's atoms moved by up to 0.01 Å, which gained 0.01 eV, and the defect's structures were given the same moves beforehand. The valence-band top is the perfect cell's highest level, moved by r²SCAN's step from its k-point to the true top. The gap of 5.28 eV is HSE06's by our DFT code on r²SCAN's structure, less the 0.01 eV by which relaxing narrowed it at the cell's k-point.", "With r²SCAN, VASP also relaxed the states that are stable or nearly so in a larger supercell, of 120 atoms whose images lie 13.6 Å apart, and corrected them likewise. That changed their energies by −0.04 eV at +2, −0.01 eV at +1 and +0.02 eV at 0. HSE06 wasn't run in that cell, and its energies at those charges are given the same changes.", "As the Fermi level rises through the gap, the defect's charge goes from +2 to +1, then 0. (+2/+1) lies 3.84 eV above the valence-band top and 1.44 eV below the conduction-band bottom. (+1/0) lies 4.45 eV above the valence-band top and 0.82 eV below the conduction-band bottom. No negative state was found to be stable in the gap.", "Counting from the valence-band top, the study from r²SCAN's energies, in HSE06's gap of 5.29 eV on r²SCAN's structure, has (+2/+1) at 3.73 eV; (+1/0) at 4.47 eV.", "At a charge of +2, its 4 nearest La (at first 2.36 to 2.44 Å away) move about 0.2 Å outwards. At a charge of +1, with one unpaired electron and 84% of the atoms' spin on four La, its 4 nearest La (at first 2.36 to 2.44 Å away) move about 0.1 Å outwards. At a charge of 0, its 4 nearest La (at first 2.36 to 2.44 Å away) move about 0.05 Å outwards.", "The defect's own relaxation in HSE06 gained 0.02 eV at +2, 0.01 eV at +1 and 0.01 eV at 0.", "At a charge of +1 the defect can capture a hole from the valence-band top, which frees 3.84 eV. The atoms then move, by 4.0 amu^½ Å in mass-weighted distance, and give 1.14 eV to phonons, so the emission peaks at 2.70 eV. Of that relaxation, 0.41 eV is the correction for the cell's size, mostly for the ions' polarisation beyond it. The motion and its forces are only those within the cell. By the forces that set off that motion, the phonons' mean energy is 38 meV, and so the Huang–Rhys factor is 30. That makes the band 0.49 eV wide at half its height in the cold, and 0.62 eV at 300 K. The two states' parabolas cross 1.6 eV up, which is the classical barrier to capture without light. Any error in HSE06's gap passes into these energies. Stiff modes rule the phonons' mean energy, so the Huang–Rhys factor is a lower bound. In our one test, HSE06 put the emission of C in GaN 0.6 eV too low.", "Much of the conduction-band bottom lies on La, whose 4f levels r²SCAN misplaces, so the defect's levels are less sure than usual. No run was made at a negative charge, since the search stops where PBEsol shows no level of the defect's own for more electrons, so such a state isn't ruled out.", "The levels on the other site are only for information, and are from r²SCAN's energies in the first supercell, counted from HSE06's valence-band top. On O1 it costs 0.41 eV more in mid-gap, and has (+2/+1) at 3.18 eV; (+1/0) at 4.23 eV. Another site is within 0.1 eV of the cheapest somewhere in the gap, and its deepest level may differ from the reported site's by over 0.25 eV, so the real crystal may have both sites' levels.", "HSE06 often makes so wide a gap too narrow, by a few tenths of an eV or, in the widest, by over 2 eV, so levels may lie further from one edge or both than is given, and one just inside the true gap may be missed."]}, "run_times": {"this_property": ["Our DFT code, r²SCAN single point (5 atoms, 144 k-points): 5 s on 4 vCPUs (AMD EPYC).", "Our DFT code, HSE06 single point with band energies (5 atoms, 75 k-points, bands at 7 k-points): 27 s on 16 vCPUs (AMD EPYC).", "Our DFT code, r²SCAN single point with band energies (5 atoms, 288 k-points, bands at 4 k-points): 5 s on 4 vCPUs (AMD EPYC).", "Our DFT code, r²SCAN DFPT Γ-point phonons, permittivity and Born charges with their ground state (5 atoms, 144 k-points, further k-points of its own for the field's response): 17 s on 4 vCPUs (AMD EPYC).", "pydefect, finite-size charge corrections, 17 runs: 2 s each on 4 vCPUs, summing to 34 s.", "Its runs, timed or not, include those on the perfect crystal, and the semilocal search for the defect's structures."]}}